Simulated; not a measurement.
{"material": "amorphous Sb₂₂As₁₉Se₅₉", "nominal_atomic_percent": {"As": 19.0, "Sb": 22.0, "Se": 59.0}, "how_its_cells_were_made": "A learned potential (a NEP) cooled 6 melts of about 100 atoms (starting temperature 1200 K) at 0.7 K/ps, under 0.3 GPa, and another, PET-MAD, annealed them. VASP, in r²SCAN+rVV10 without spin, then relaxed each glass's atoms and volume at 0 K. The melts were cooled under a load, which was chosen to bring six trial glasses near their measured densities. So fast a quench leaves more disorder than a real glass has, and the composition may really crystallise or unmix.", "cell": "Number 4 of 6. One cell's values scatter about the glass's.", "atoms_in_the_cell": {"As": 19, "Sb": 23, "Se": 60}, "structure": {"method": "A learned potential's quench, last relaxed in r²SCAN+rVV10 by our DFT code.", "cubic_cell_side_angstrom": 14.59, "positions_angstrom": {"As": [[3.61, 12.38, 8.21], [5.43, 9.68, 9.24], [9.07, 6.34, 2.89], [6.58, 8.95, 2.95], [11.19, 6.13, 9.49], [12.94, 13.1, 10.52], [10.57, 0.09, 7.75], [9.71, 11.78, 0.06], [11.69, 7.4, 7.34], [7.68, 10.28, 12.4], [3.84, 6.56, 10.6], [3.13, 1.53, 3.05], [11.94, 5.7, 4.51], [1.34, 1.76, 6.54], [5.65, 6.9, 5.32], [5.79, 1.12, 9.92], [4.57, 10.45, 14.25], [7.11, 10.7, 7.65], [8.31, 3.87, 10.09]], "Sb": [[4.84, 2.71, 12.94], [13.84, 8.56, 11.04], [9.61, 0.15, 10.38], [5.87, 1.1, 4.81], [10.03, 7.68, 13.34], [0.12, 1.68, 0.13], [1.6, 4.83, 3.3], [2.29, 7.8, 13.62], [8.26, 4.23, 14.1], [14.26, 5.2, 12.71], [12.86, 3.23, 8.58], [13.91, 10.98, 6.13], [10.82, 10.73, 8.87], [4.37, 4.74, 7.56], [14.34, 8.35, 2.93], [4.96, 12.64, 2.3], [8.48, 14.11, 2.47], [11.8, 3.19, 1.76], [9.04, 2.9, 5.03], [0.35, 0.29, 9.87], [12.2, 11.95, 2.92], [1.41, 12.01, 2.86], [1.77, 12.16, 11.46]], "Se": [[13.82, 11.87, 12.37], [6.1, 5.0, 12.87], [6.84, 1.2, 12.1], [13.73, 7.62, 13.6], [4.92, 8.12, 13.79], [14.1, 6.63, 4.96], [12.88, 0.8, 7.58], [5.86, 6.6, 2.95], [0.77, 11.88, 9.08], [2.38, 5.44, 9.05], [2.18, 0.37, 1.13], [11.47, 6.4, 2.23], [14.19, 6.12, 10.24], [0.34, 3.86, 7.01], [12.7, 0.72, 1.47], [14.0, 2.59, 10.8], [4.28, 12.4, 10.53], [3.53, 10.0, 7.83], [1.71, 0.05, 12.11], [9.92, 11.25, 12.3], [8.23, 13.66, 14.47], [10.24, 5.15, 12.65], [6.54, 3.62, 4.82], [3.94, 10.15, 1.98], [8.32, 0.42, 5.49], [8.05, 10.04, 0.25], [9.24, 2.67, 2.43], [5.42, 9.3, 5.06], [10.95, 12.5, 6.82], [1.0, 1.89, 4.11], [7.95, 7.98, 11.81], [10.38, 2.64, 10.5], [5.93, 12.75, 7.38], [2.04, 7.17, 2.15], [3.66, 2.27, 6.89], [7.12, 12.03, 3.56], [8.95, 8.57, 3.67], [7.37, 2.34, 8.48], [8.14, 6.6, 0.64], [2.45, 8.52, 11.0], [11.13, 8.23, 10.82], [4.1, 2.77, 10.45], [3.39, 13.02, 4.38], [11.54, 14.35, 12.06], [12.53, 3.34, 4.24], [13.45, 8.87, 8.04], [6.26, 0.85, 2.19], [3.37, 6.17, 5.62], [1.31, 9.85, 4.54], [12.1, 9.91, 4.63], [2.23, 10.95, 13.78], [5.64, 7.31, 8.93], [9.8, 8.89, 7.34], [13.67, 10.91, 1.2], [3.71, 3.72, 2.22], [14.09, 13.2, 4.34], [2.32, 5.23, 12.94], [8.99, 5.64, 8.55], [0.05, 4.11, 1.17], [8.4, 11.5, 9.56]]}}, "density": {"method": "The volume that VASP's r²SCAN+rVV10 gave after the learned potential's quench.", "known_error": "It was about 4% under the measured density in 32 chalcogenide glasses and films.", "g_per_cm3": 4.79}, "thermal_conductivity": {"method": "Calculated by the harmonic theory of Allen and Feldman, in r²SCAN+rVV10 without spin, by our plane-wave PAW DFT code. That relaxed the cell's atoms again at its volume, to 0.003 eV/Å, and found its force constants by perturbation theory, at 300 eV and Γ. They were interpolated to 4×4×4 wavevectors, with the long-ranged forces of the Born charges. A mode's diffusivity sums its couplings to the others by the heat flux, and we gave that sum's delta function a Gaussian's standard deviation of 0.35 meV, which is four spacings of the lower half of the modes. The modes have Bose–Einstein statistics, and the structure is frozen at every temperature. Anharmonicity, the long free paths of sound waves, any electrons' heat and a film's interfaces are left out.", "known_error": "It usually reads low, and it failed its check on changes. For about 35 chalcogenide glasses and films at room temperature, it gave a median of about 0.75 of the measured value, and 0.6 to 1.15 for eight in ten. Most bulk selenides read about 0.7, as did Ge₂Sb₂Te₅, the best-measured film, while one laboratory's films and two Te-rich glasses mostly read high. It followed the changes among bulk Ge–Ga–Se glasses, but among like tellurides it did worse than assuming none. Other temperatures are unchecked, and many such glasses soften or crystallise below 600 K.", "cautions": ["Some of these results are doubtful; see the notes after them."], "at_300_k_w_per_m_k": 0.151, "along_x_y_and_z_at_300_k_w_per_m_k": [0.157, 0.155, 0.142], "by_temperature_w_per_m_k": {"100 K": 0.136, "150 K": 0.145, "200 K": 0.149, "250 K": 0.15, "300 K": 0.151, "400 K": 0.152, "500 K": 0.153, "600 K": 0.153}, "notes_on_the_results": {"cautions": ["In this cell, some interpolated modes away from Γ are imaginary, and are left out."]}}, "dielectric_response": {"method": "Perturbation theory in r²SCAN+rVV10 by our DFT code, on one shifted k-point, with the ions' part from the harmonic modes at Γ. One soft mode can dominate that part in a cell.", "known_error": "These weren't checked against measurements, and defect levels in a quenched cell's gap can inflate them. In 99 chalcogenide cells the electronic constant was a median 6% above that of a method in VASP, and the static one 9%. In this cell, the program warned that the k-points may be too few for this response.", "electronic_dielectric_constant": 9.91, "static_dielectric_constant": 20.2, "mean_born_charges_e": {"As": 1.68, "Sb": 3.09, "Se": -1.72}}, "run_times": ["r²SCAN+rVV10 relaxation, perturbation theory with a field and Allen–Feldman sums in our DFT code (102 atoms): 1,338 s on 16 vCPUs (AMD EPYC)."]}